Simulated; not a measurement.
{"material": "amorphous SiO₂/largely crystalline HfO₂ with an oxide layer of 75% Sc and 25% Gd", "family": "dipole layers between amorphous silica and largely crystalline hafnia", "design": {"dopant": "Sc", "codopant": "Gd", "share": 25}, "added_cations_1e14_per_cm2": {"Gd": 1.81, "Sc": 5.44}, "method": "Learned potentials made this structure. NEP89 quenched the two films, and PET-MAD relaxed them, and then, with every mass set to 25 u, melted the middle of the stack at 5000 K, held it at 3200 K for 4.5 ps, cooled it to 1400 K in 9 ps and then to 100 K, and relaxed it. r²SCAN in VASP at 420 eV (PAW, Γ point, dipole correction) then relaxed it for up to 12 steps, towards 0.12 eV/Å. Atoms tagged 0 stayed where the potentials put them, and those tagged 2 moved as one body. A threshold shift is the vacuum step of a blank, which is the same stack with a layer of HfO₂, less this stack's. The learned potential is poor for open 4f shells, so it melted Y in place of Gd, and only the DFT relaxation tells the two apart. There Gd is trivalent, with its 4f electrons held in the core, so their levels are left out of the gap. Our DFT code has no PAW file of Eu, Gd or Yb with 4f in the core, so VASP calculated these cells. The undoped ones are our DFT code's.", "check_against_measurements": "This method missed its check: for six elements, differences between mean shifts were 0.32 V off, where 0.25 was allowed and predicting no change gives 0.44. That supports a large change's direction, and not its size. The other quantities are unchecked. Measured with Gd alone, in other stacks: about −0.35 V from a cap of unknown dose, though +0.11 V without the gate's silicon overlayer (Caraveo-Frescas et al., Applied Physics Letters, 2012). Measured with Sc alone, in other stacks: −0.05 V for a whole film of its oxide, with fixed charge taken out (Adachi et al., ECS Transactions 11(4), 157, 2007).", "limits": "There is no silicon channel, gate metal or fixed charge, and the layer was put at the interface by hand. The potentials have no explicit long-range electrostatics. PET-MAD's energies favour large dipoles more than r²SCAN's do, so it probably exaggerates differences between layers. The slab's free faces can set its gap. The melt's height is fixed by an assumed volume for each oxide, which the added thickness mostly repeats.", "note": "This is one small glass. Its step scatters from glass to glass by 0.6 to 1.2 V, depending on the layer, so only the mean of many is a prediction. A state's shares are of its weight inside VASP's PAW spheres, and another division would give other shares.", "zero_of_the_shifts": "The blank only adds HfO₂ to HfO₂, which should shift nothing, yet its vacuum step lies 0.26 ± 0.05 V from that of the stack with no layer, for an unknown cause. So the zero of these shifts is unsure by about that much, and those from the blank were mostly more negative than the measured ones.", "threshold_shift_of_all_cells_V": {"mean": -0.302, "standard_error": 0.073, "cells": 128, "mean_from_the_stack_with_no_layer": -0.037}, "r2SCAN": {"vacuum_step_hafnia_less_silica_eV": -4.263, "slab_gap_eV": 1.416, "highest_filled_state_shares": {"Si": 0.01, "O": 0.99, "Hf": 0.0, "Sc": 0.0, "Gd": 0.0}, "lowest_empty_state_shares": {"Si": 0.0, "O": 0.15, "Hf": 0.85, "Sc": 0.0, "Gd": 0.0}, "threshold_shift_V": 2.18, "largest_force_left_eV_per_angstrom": 0.098, "dopants": {"Gd": {"effective_coordination_number": 5.35, "oxygen_bond_angstrom": 2.319, "share_of_its_oxygens_on_Si": 0.27, "share_of_its_oxygens_on_Hf": 0.64}, "Sc": {"effective_coordination_number": 4.71, "oxygen_bond_angstrom": 2.098, "share_of_its_oxygens_on_Si": 0.33, "share_of_its_oxygens_on_Hf": 0.56}}, "Si_O_Si_bridges": 43, "oxygens_on_one_Si": 11, "O_O_bonds": 0}, "structure_from_the_learned_potentials": {"cell_angstrom": [10.5, 10.5, 29.0], "elements": "Si Si Si O O Si O Si O O O O O Si O Si O Si O O O Si O O Si O O O O O Si Si Si O Si Si O Si O O O O Si O Si O O O O O Si Si O O O Si Si O O O Si O O Si O O O O O O O O Hf O O O Hf O O O O O O O O O O O Hf Hf O O O O Hf O Hf Hf Hf Hf Hf O O O O Hf O Hf O Hf Hf O O O O Hf O O Hf O Hf Hf Hf O O Hf Hf O Hf Hf O O O O Hf O O O O O O O O O Sc Sc Sc O O O O O O O Sc Gd O Gd Sc Sc O O O O", "tags": "10000010011110101010001000001111110011000001101000111111111011110110100012221221221222211111122111212121121212221121112221122111221221211122122111111111111111111111", "positions_angstrom": [[3.932, 4.653, 11.219], [4.351, 6.326, 8.943], [2.448, 8.462, 8.094], [2.838, 4.144, 6.254], [7.627, 9.33, 5.396], [5.653, 1.527, 7.843], [5.073, 0.84, 9.183], [7.677, 0.293, 6.09], [6.146, 0.677, 6.524], [10.436, 5.482, 13.065], [6.482, 7.112, 11.904], [3.859, 6.137, 10.5], [2.078, 6.907, 12.733], [7.079, 5.138, 6.196], [7.614, 9.58, 11.412], [1.261, 4.443, 6.503], [3.081, 3.671, 10.189], [0.442, 7.311, 6.444], [5.243, 9.014, 10.356], [1.574, 8.473, 6.71], [0.241, 3.421, 5.702], [9.214, 2.897, 6.019], [8.064, 4.877, 12.038], [8.537, 1.519, 5.36], [8.112, 7.9, 6.026], [5.745, 7.101, 8.784], [7.882, 7.853, 7.647], [10.353, 6.924, 7.895], [0.812, 2.438, 9.972], [5.325, 9.186, 12.91], [10.183, 7.658, 9.434], [8.953, 10.182, 10.643], [6.625, 5.55, 12.35], [10.486, 7.282, 11.056], [7.291, 6.694, 8.636], [4.309, 4.074, 6.932], [4.047, 1.334, 13.297], [6.227, 8.715, 11.624], [3.362, 9.729, 8.442], [4.557, 2.524, 7.244], [8.149, 4.062, 5.634], [8.451, 0.153, 7.508], [8.473, 1.536, 8.376], [9.496, 9.154, 9.576], [4.216, 10.127, 9.772], [7.405, 5.312, 7.788], [1.351, 8.293, 9.283], [3.285, 7.091, 8.008], [7.002, 2.208, 8.446], [9.685, 7.836, 5.592], [2.865, 0.554, 12.501], [9.357, 4.267, 12.765], [8.464, 6.78, 9.739], [6.486, 5.432, 14.017], [9.935, 2.984, 12.01], [9.074, 10.196, 15.166], [0.336, 1.792, 11.409], [8.707, 1.122, 9.903], [10.09, 8.897, 15.048], [4.376, 4.826, 8.367], [0.865, 6.24, 11.866], [5.568, 4.59, 11.535], [1.656, 1.616, 12.36], [1.498, 3.909, 9.663], [0.984, 4.418, 8.123], [10.145, 0.311, 11.613], [3.268, 0.031, 11.034], [9.368, 2.627, 7.616], [8.357, 10.104, 16.669], [7.318, 6.586, 5.462], [1.026, 5.926, 5.866], [5.529, 4.662, 6.006], [1.161, 9.907, 19.566], [3.78, 6.434, 21.818], [6.267, 1.188, 23.577], [3.78, 9.934, 21.82], [6.363, 3.081, 19.539], [6.309, 6.435, 21.62], [1.062, 6.43, 21.641], [5.014, 4.686, 19.887], [6.266, 4.686, 23.574], [3.467, 1.181, 23.638], [5.352, 1.196, 19.917], [8.706, 8.182, 23.64], [1.021, 4.681, 23.597], [6.267, 8.191, 23.57], [9.036, 2.928, 21.826], [8.161, 2.547, 18.983], [3.896, 1.218, 18.151], [6.295, 9.762, 19.514], [5.103, 8.146, 20.02], [0.234, 4.687, 19.724], [2.176, 8.078, 15.609], [6.308, 9.941, 21.616], [2.318, 6.432, 23.221], [8.147, 10.316, 19.097], [1.102, 6.625, 19.324], [8.811, 4.22, 17.745], [10.154, 1.179, 22.121], [9.189, 1.125, 17.922], [7.559, 9.933, 23.205], [2.492, 0.955, 19.552], [1.063, 9.933, 21.64], [0.09, 2.69, 17.756], [2.592, 5.935, 18.2], [2.318, 2.93, 23.22], [10.482, 7.128, 17.703], [10.151, 4.679, 22.123], [7.236, 4.835, 16.623], [7.559, 6.432, 23.208], [2.318, 9.932, 23.221], [9.036, 9.93, 21.824], [10.287, 8.252, 19.969], [2.778, 3.108, 18.294], [6.311, 2.931, 21.618], [1.167, 2.817, 19.457], [10.129, 4.894, 16.322], [1.951, 2.802, 15.052], [7.559, 2.929, 23.207], [3.466, 8.182, 23.637], [4.898, 4.684, 22.101], [4.024, 4.626, 17.684], [6.206, 6.426, 19.495], [1.064, 2.926, 21.638], [3.782, 2.933, 21.822], [9.004, 8.552, 17.973], [3.703, 3.208, 14.299], [4.965, 8.039, 15.385], [4.897, 8.185, 22.099], [4.899, 1.184, 22.101], [0.103, 10.012, 17.866], [1.022, 8.183, 23.598], [8.705, 4.679, 23.638], [2.308, 8.36, 19.121], [10.152, 8.182, 22.123], [7.574, 4.947, 19.281], [10.414, 1.214, 19.935], [10.258, 0.858, 15.376], [1.023, 1.183, 23.598], [8.709, 1.178, 23.639], [7.431, 7.936, 19.022], [9.036, 6.431, 21.828], [3.465, 4.683, 23.636], [5.122, 10.013, 17.914], [3.284, 7.97, 13.86], [6.401, 6.586, 15.787], [7.171, 3.522, 15.141], [8.279, 7.366, 16.33], [2.465, 9.858, 13.599], [3.382, 4.358, 12.726], [4.115, 4.603, 15.757], [2.896, 0.13, 16.758], [8.989, 3.641, 14.217], [5.252, 6.429, 17.681], [0.053, 2.961, 15.519], [3.698, 8.21, 17.282], [5.255, 2.828, 17.88], [5.709, 0.109, 14.457], [10.174, 6.819, 15.719], [1.453, 9.996, 15.431], [7.839, 0.013, 14.215], [1.084, 5.035, 10.768], [5.608, 2.346, 14.904], [8.462, 2.557, 16.505]]}, "structure_after_r2SCAN": {"cell_angstrom": [10.5, 10.5, 29.0], "elements": "Si Si Si O O Si O Si O O O O O Si O Si O Si O O O Si O O Si O O O O O Si Si Si O Si Si O Si O O O O Si O Si O O O O O Si Si O O O Si Si O O O Si O O Si O O O O O O O O Hf O O O Hf O O O O O O O O O O O Hf Hf O O O O Hf O Hf Hf Hf Hf Hf O O O O Hf O Hf O Hf Hf O O O O Hf O O Hf O Hf Hf Hf O O Hf Hf O Hf Hf O O O O Hf O O O O O O O O O Sc Sc Sc O O O O O O O Sc Gd O Gd Sc Sc O O O O", "tags": "10000010011110101010001000001111110011000001101000111111111011110110100012221221221222211111122111212121121212221121112221122111221221211122122111111111111111111111", "positions_angstrom": [[3.888, 4.613, 11.092], [4.351, 6.326, 8.943], [2.448, 8.462, 8.094], [2.838, 4.144, 6.254], [7.627, 9.33, 5.396], [5.653, 1.527, 7.843], [5.065, 0.879, 9.201], [7.677, 0.293, 6.09], [6.146, 0.677, 6.524], [10.345, 5.512, 13.013], [6.392, 7.109, 11.785], [3.794, 6.136, 10.477], [2.038, 6.839, 12.688], [7.079, 5.138, 6.196], [7.588, 9.535, 11.353], [1.261, 4.443, 6.503], [3.03, 3.626, 10.096], [0.442, 7.311, 6.444], [5.194, 9.026, 10.305], [1.574, 8.473, 6.71], [0.241, 3.421, 5.702], [9.214, 2.897, 6.019], [8.012, 4.927, 11.831], [8.537, 1.519, 5.36], [8.112, 7.9, 6.026], [5.745, 7.101, 8.784], [7.882, 7.853, 7.647], [10.353, 6.924, 7.895], [0.756, 2.4, 9.908], [5.28, 9.184, 12.841], [10.175, 7.669, 9.405], [8.928, 10.166, 10.623], [6.55, 5.54, 12.142], [10.472, 7.283, 11.026], [7.291, 6.694, 8.636], [4.309, 4.074, 6.932], [3.969, 1.342, 13.213], [6.181, 8.722, 11.548], [3.362, 9.729, 8.442], [4.557, 2.524, 7.244], [8.149, 4.062, 5.634], [8.451, 0.153, 7.508], [8.473, 1.536, 8.376], [9.506, 9.171, 9.551], [4.196, 10.16, 9.739], [7.405, 5.312, 7.788], [1.353, 8.295, 9.287], [3.285, 7.091, 8.008], [7.002, 2.208, 8.446], [9.685, 7.836, 5.592], [2.782, 0.585, 12.406], [9.264, 4.312, 12.601], [8.452, 6.8, 9.746], [6.364, 5.405, 13.801], [9.894, 3.01, 11.937], [8.913, 10.344, 14.785], [0.255, 1.783, 11.338], [8.718, 1.13, 9.911], [9.892, 9.008, 14.727], [4.376, 4.826, 8.367], [0.83, 6.214, 11.798], [5.529, 4.54, 11.347], [1.583, 1.656, 12.298], [1.448, 3.869, 9.617], [0.984, 4.418, 8.123], [10.088, 0.3, 11.642], [3.205, 0.049, 10.968], [9.368, 2.627, 7.616], [8.135, 10.229, 16.272], [7.318, 6.586, 5.462], [1.026, 5.926, 5.866], [5.529, 4.662, 6.006], [0.934, 10.03, 19.168], [3.523, 6.573, 21.41], [6.01, 1.327, 23.169], [3.523, 10.072, 21.412], [6.175, 3.227, 19.16], [6.053, 6.573, 21.212], [0.806, 6.569, 21.233], [4.806, 4.827, 19.539], [6.01, 4.824, 23.166], [3.211, 1.319, 23.23], [5.096, 1.316, 19.55], [8.45, 8.321, 23.232], [0.765, 4.82, 23.189], [6.01, 8.329, 23.162], [8.78, 3.066, 21.418], [7.959, 2.643, 18.662], [3.686, 1.362, 17.848], [6.098, 9.886, 19.105], [4.886, 8.282, 19.604], [-0.05, 4.796, 19.345], [1.931, 8.094, 15.417], [6.052, 10.08, 21.208], [2.062, 6.57, 22.813], [7.936, 10.41, 18.697], [0.847, 6.761, 18.946], [8.686, 4.33, 17.477], [9.898, 1.318, 21.712], [8.979, 1.23, 17.565], [7.303, 10.071, 22.797], [2.251, 1.09, 19.234], [0.807, 10.071, 21.232], [-0.077, 2.765, 17.43], [2.379, 6.07, 17.901], [2.062, 3.068, 22.812], [10.289, 7.27, 17.331], [9.895, 4.818, 21.715], [7.107, 4.932, 16.4], [7.303, 6.571, 22.799], [2.062, 10.07, 22.813], [8.779, 10.069, 21.416], [10.039, 8.392, 19.597], [2.59, 3.235, 18.028], [6.055, 3.069, 21.21], [0.959, 2.915, 19.103], [9.994, 5.004, 16.074], [1.876, 2.821, 14.974], [7.303, 3.067, 22.799], [3.21, 8.32, 23.229], [4.641, 4.822, 21.693], [3.812, 4.756, 17.403], [6.048, 6.546, 19.125], [0.807, 3.064, 21.23], [3.526, 3.071, 21.414], [8.782, 8.652, 17.512], [3.598, 3.213, 14.155], [4.775, 8.085, 15.194], [4.64, 8.324, 21.691], [4.642, 1.322, 21.692], [-0.109, 10.105, 17.47], [0.766, 8.322, 23.19], [8.449, 4.817, 23.23], [2.059, 8.45, 18.894], [9.896, 8.32, 21.715], [7.379, 5.046, 19.005], [10.181, 1.314, 19.566], [10.096, 0.971, 15.085], [0.766, 1.322, 23.19], [8.452, 1.317, 23.231], [7.204, 8.06, 18.585], [8.78, 6.57, 21.42], [3.209, 4.822, 23.228], [5.018, 10.228, 17.484], [3.213, 8.02, 13.688], [6.259, 6.626, 15.502], [7.0, 3.583, 14.916], [8.112, 7.454, 15.943], [2.365, 9.887, 13.481], [3.343, 4.338, 12.597], [3.967, 4.718, 15.504], [2.644, 0.131, 16.634], [8.818, 3.707, 14.028], [5.069, 6.483, 17.379], [-0.062, 3.064, 15.244], [3.504, 8.287, 17.067], [5.038, 2.976, 17.562], [5.605, 0.128, 14.431], [10.125, 6.886, 15.301], [1.24, 10.034, 15.236], [7.693, 0.236, 13.851], [1.036, 4.977, 10.756], [5.428, 2.391, 14.84], [8.31, 2.664, 16.243]]}, "run_times": ["melt and quench of 2 cells with the learned potential PET-MAD, 64 runs (164 atoms): 2,049 to 6,253 s each on 4 vCPUs (AMD EPYC, Intel Xeon).", "r²SCAN relaxation in VASP, 128 runs (164 atoms): 1,185 to 4,456 s each on 16 vCPUs (AMD EPYC, Intel Xeon).", "HSE06 single point in VASP, 4 runs (164 atoms): 1,251 to 1,996 s each on 16 vCPUs (AMD EPYC, Intel Xeon)."]}